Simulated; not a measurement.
{"formula": "Ca6Ir2In", "space_group": "Immm", "property": "electric field gradients and quadrupole couplings", "method": {"name": "r²SCAN", "program": "our DFT code", "known_error": "In our tests on 74 crystals, 83 quadrupole couplings of various elements lay typically 10% from the measured ones, and within 25% four times in five, though small ones can be far off."}, "notes": ["The gradients are for atoms at rest. Vzz is the tensor's principal value of largest size. A coupling is the size of eQVzz/h, for the isotope's tabulated quadrupole moment Q (Stone, IAEA, INDC(NDS)-0833, 2021). A site's number counts its element's sites in the structure's order. The gradients are calculated with harder PAW data than usual, which can change the gradients at elements other than Ir by about a tenth.", "Spin–orbit coupling is left out, which can move the gradients at and beside Ir and In. In our tests it moved some heavy elements' by next to nothing, and Bi's in Bi₂Se₃ by over half."], "caution": "Some of these results are doubtful; see the notes after them.", "values": {"sites": {"Ca1": {"Vzz_1e21_V_per_m2": 1.31, "asymmetry": 0.98, "isotope": "43Ca", "quadrupole_coupling_size_MHz": 1.29, "highest_NQR_line_MHz": 0.249}, "Ca2": {"Vzz_1e21_V_per_m2": 3.25, "asymmetry": 0.7, "isotope": "43Ca", "quadrupole_coupling_size_MHz": 3.21, "highest_NQR_line_MHz": 0.652}, "Ca3": {"Vzz_1e21_V_per_m2": -3.63, "asymmetry": 0.02, "isotope": "43Ca", "quadrupole_coupling_size_MHz": 3.58, "highest_NQR_line_MHz": 0.768}, "In1": {"Vzz_1e21_V_per_m2": -18.2, "asymmetry": 0.42, "isotope": "115In", "quadrupole_coupling_size_MHz": 340, "highest_NQR_line_MHz": 55.9}, "In2": {"Vzz_1e21_V_per_m2": -6.21, "asymmetry": 0.17, "isotope": "115In", "quadrupole_coupling_size_MHz": 116, "highest_NQR_line_MHz": 19.3}}}, "structure": {"cell": {"a": 9.537, "b": 9.745, "c": 10.935}, "sites": [["Ca", "8l", 0, 0.1729, 0.1592], ["Ca", "8m", 0.296, 0, 0.2483], ["Ca", "8n", 0.317, 0.2908, 0], ["Ir", "4e", 0.205, 0, 0], ["Ir", "4i", 0, 0, 0.3816], ["In", "2b", 0, 0.5, 0.5], ["In", "2d", 0.5, 0, 0.5]], "relaxed_in": "r²SCAN", "starting_structure": "a calculated one from the Alexandria database"}, "ground_state": {"method": "r²SCAN", "program": "our DFT code", "energy_above_hull_meV_per_atom": 23, "magnetic_order": "none"}, "notes_on_the_results": {"notes": ["By Löwdin's projections, Ir1's d orbitals hold 8.35 electrons, and dxy + dx²−y² − (dxz + dyz)/2 − dz² is +0.15, with z along the axis of Vzz; Ir2's d orbitals hold 8.34 electrons, and dxy + dx²−y² − (dxz + dyz)/2 − dz² is +0.13, with z along the axis of Vzz. These counts move charge from anions to cations, so they compare only between sites with like neighbours, and to about 0.03 electron. A positive imbalance makes Vzz more positive, but uneven p orbitals, which aren't counted, often outweigh it.", "The gradient at Ir1 and Ir2 is less sure than the known error says. In our repeats of gradients over 0.3 × 10²¹ V/m² that passed our other checks, our DFT code's and VASP's sizes differed by over a quarter at 17 of 48 sites of Ni and 12 of 44 of Ir, against 4% of all others.", "At Ca1, Ca2, Ca3, In1 and In2, a coarser mesh of k-points may change the gradient by up to a quarter, or by 0.04 × 10²¹ V/m² where it is small.", "Where the asymmetry is near 1, Vzz's sign and axis say little.", "The remaining notes are on the crystal's structure and ground state.", "No moments are counted, by the atomic spheres and the net moment, but the run that gives the ground state's energy is spin-polarised, which the real crystal may not be. Its spin density's absolute value adds up to 0.15 μB per atom. Other results here may be for a state without spin.", "Relaxing the crystal in its magnetic order failed or led to another order, so its structure is not its own minimum."]}, "run_times": {"this_property": ["Our DFT code, r²SCAN single point with electric field gradients, 2 runs (36 atoms, 800 eV cutoff): 2.1 min (54 k-points) and 4.3 min (96 k-points) on 16 vCPUs (AMD EPYC).", "Our DFT code, r²SCAN single point, 2 runs (36 atoms, 96 k-points, spin-polarised): 4.0 to 5.7 min each on 16 vCPUs.", "Together these used 4.3 vCPU-hours."]}}